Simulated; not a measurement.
{"formula": "Lu7Ni2Te2", "space_group": "Imm2", "property": "optical response and colour of a metal", "method": {"name": "r²SCAN", "program": "dft", "known_error": "In our tests on 21 metals, its reflectance near 633 nm missed the measured one by 4 percentage points in the median, but by 19 to 28 in copper, TiN and AuAl₂, and in an earlier test by 38 in VN."}, "notes": ["The spectrum is that of independent particles, without local fields or spin–orbit coupling. The free electrons' damping isn't calculated, but taken as 0.1 eV. The transitions between bands are smeared by 0.1 eV, and their lifetimes, which would smooth peaks and dips, are left out.", "A reflectance is a flat surface's at normal incidence, and the colour is that of its mirror reflection in daylight. They and ε are means over polarisations. The film is free-standing and has that mean ε, and the sunlight is AM1.5G. The sphere is far smaller than the wavelength, and a value for a range is a mean over photon energy.", "These are the figures of the magnetic order that is given, and can change much with that order. The plasma energy and colour can be far off if the moments are false.", "The lowest plasmon is taken as the first energy at which ε₁ rises through zero with an ε₂ under 2, or under 5 if that zero is sharp. The strongest peak of energy loss can lie far higher. Over 8 eV ε₁ often grazes zero, so the plasmon can be many eV wide, and another zero could have counted. Its energy hasn't been tested against measurement."], "caution": "The crystal's structure or ground state is in some doubt; see the notes after the results.", "values": {"unscreened_plasma_energy_of_free_electrons_eV": 2.18, "least_unscreened_plasma_energy_over_polarisations_eV": 0.89, "polarisation_of_plasmon_and_onset": "along a", "lowest_plasmon_eV": 15.11, "interband_onset_eV": null, "reflectance_percent": {"450 nm": 43, "550 nm": 42, "633 nm": 46, "650 nm": 46}, "permittivity_at_633_nm": {"ε1": 1.7, "ε2": 14}, "interband_ε2": {"0.5 eV": 44, "0.75 eV": 29, "1 eV": 23, "1.25 eV": 20, "1.5 eV": 20, "2 eV": 13, "3 eV": 10, "5 eV": 8.1}, "colour_CIELAB": {"L*": 71, "a*": 3, "b*": 1, "C*": 3}, "sunlight_absorbed_by_an_opaque_piece_percent": 51, "daylight_through_a_10_nm_film_percent": 35, "width_of_hyperbolic_range_eV": 0.0, "absorption_of_a_small_sphere_in_water_um2_per_um3": {"400 to 700 nm": 18, "700 to 1350 nm": 6.7}, "mean_interband_ε2_from_800_to_2500_nm": 26}, "structure": {"cell": {"a": 3.793, "b": 15.053, "c": 9.382}, "sites": [["Lu", "2a", 0, 0, 0], ["Lu", "4d", 0, 0.1349, 0.4164], ["Lu", "4d", 0, 0.3139, 0.6215], ["Lu", "4d", 0, 0.3543, 0.2725], ["Ni", "4d", 0, 0.2363, 0.9307], ["Te", "2a", 0, 0, 0.6604], ["Te", "2b", 0, 0.5, 0.7645]], "relaxed_in": "r²SCAN", "starting_structure": "a measured one from the Crystallography Open Database"}, "ground_state": {"method": "r²SCAN", "program": "dft", "energy_above_hull_meV_per_atom": 0, "magnetic_order": "ferromagnetic", "kind_of_order_is_decided_in_this_method": false}, "notes_on_the_results": {"notes": ["The free electrons' plasma energy is 2.18 eV (3.5 along a, 0.9 along b and 1.1 along c). The plasmon is given for light polarised along a, where the crystal conducts best. That polarisation's ε₁ first rises through zero at 1.03 eV, but with an ε₂ of 18 that is too damped to count as a plasmon. The lowest zero that is sharp, or has little loss, is the plasmon at 15.11 eV.", "Up to 8 eV, the mean ε₂ of the transitions between bands has a local peak of 8.2 at 4.9 eV. For light polarised along a, the ε₂ of the transitions between bands is already over 1 at 0.3 eV, the lowest energy that is looked at, so no onset is given. A clear window, in which it stays under 1 just above the plasmon, is looked for only where the plasmon lies under 5 eV.", "At 633 nm, by axis, ε is −0.96 + 12i along a, 5.9 + 14i along b and 0.19 + 15i along c. Depending on the polarisation, it reflects 47% along a, 42% along b and 49% along c, a contrast of 7 points.", "Between 0.5 and 5 eV, a small sphere of it in water absorbs with its most prominent peak at 4.08 eV, where its cross-section for each volume is 46 μm² per μm³ and ε is 0.60 + 6.2i for the polarisation that absorbs most. The sphere's plasmon needs ε₁ near −3.5 and a small ε₂.", "From 0.3 eV, the lowest energy that is looked at, to 1.03 eV, ε₁ is negative for one polarisation and positive for another, and that is the widest of several such stretches. But to count as hyperbolic it has to be larger in size than ε₂ in both, and no such range is 0.05 eV wide. Within that stretch it comes nearest at 0.36 eV, where ε is −61 + 69i along a, 22 + 50i along b and 17 + 73i along c.", "The remaining notes are on the crystal's structure and ground state.", "The magnetic order is undecided, since the lowest states are too close to rank with confidence. DFT often gives a metal weak moments that the real one lacks, so this one's may not be real."]}, "run_times": {"this_property": ["r²SCAN single point with independent-particle optics (11 atoms, 320 k-points, 160-point k-mesh for the optics, 245 bands, k·p interpolation between the k-points, spin-polarised): 4.2 min on 16 vCPUs (AMD EPYC)."]}}